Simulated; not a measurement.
{"material": "TiAl(101) on Al₂O₃(100) (β-gallia structure)", "family": "metal films on oxides and halides", "design": {"metal": "TiAl(101)", "substrate": "theta-Al2O3(100)"}, "interface": "TiAl(101) on Al₂O₃(100) (β-gallia structure)", "metal_structure": "L1₀", "model": "A clean film on a clean face, at 0 K. It is strained to a common cell with at least six of its atoms to a layer, and never to a smaller one or a multiple of that, even where the two lattices match, so it usually meets the face at many different sites. The work of adhesion is the work to part them, or twice the metal's surface energy if that is less. The contact angle follows from it by the Young–Dupré equation.", "method": "r²SCAN+rVV10 with PAW at 450 eV, in the DFT code. The learned potential PET-MAD searched for the face's reconstruction and the film's placing, and DFT relaxed the lowest that it found, with the ceramic's lower half held and the film's outer layers rigid. There is no dipole correction. Each material's crystal and surface energy, and an insulator's band edges, were calculated once beforehand, and aren't among this design's timed runs.", "check_against_measurements": {"summary": "The work of adhesion was compared with published wetting, mostly read at second hand (Harding 1970, Ogino 1973, Li 1992, Gladkikh 2015, and others). Nearly all is of liquid drops, whose works were divided by 0.78, the median ratio of the liquids' measured tensions to the calculated surface energies. On 46 pairs, changes were 0.73 J/m² off, against 0.84 for predicting none, but changes of substrate alone were no better than predicting none, and Fe, Co and Ni on silica came out about 1 J/m² too low. So the least change is supported only for a change of metal. A single contact angle, fitted to all pairs, does better, at 0.60. Pairs that reacted in the laboratory were left out, though some are allowed here, such as Ti on MgO. The angle was not scored, and the height and the barrier are unchecked. Three pairs that were found later, on Y₂O₃ and BaTiO₃, were missed by 0.4 to 0.6 J/m², and leave those figures nearly as they are. Only 16 of the listed crystals were compared, so the rest are unchecked, as are films of Sb, Bi and compounds.", "properties": {"work of adhesion": {"bar": "missed, with an error in a change of 0.73 J/m² where at most 0.45 was allowed, and 73% of signs right where 80% were needed", "least_change_taken_as_resolved": "0.8 J/m²"}}, "failed": {"a work of adhesion's change between two substrates": "an error in a change of 0.68 J/m², against a bar of 0.45 and 0.60 for predicting no change"}}, "warnings": ["The film is perfectly ordered, and none of its elements is let gather at a face. Its contact angle is only formal."], "work_of_adhesion_J_per_m2": 0.82, "work_to_part_J_per_m2": 0.82, "work_to_part_before_sides_relax_J_per_m2": 1.38, "work_to_part_by_PET_MAD_J_per_m2": 0.55, "given_back_as_sides_relax_J_per_m2": {"film": 0.26, "ceramic": 0.29}, "contact_angle_degrees": 127, "metal_surface_energy_J_per_m2": 2.05, "ceramic_surface_energy_mean_of_both_faces_J_per_m2": 1.01, "first_layer_above_highest_ceramic_atom_angstrom": 2.33, "first_layer_to_nearest_ceramic_atom": {"Al–O": {"least_angstrom": 2.95, "mean_angstrom": 3.14, "film_atoms": 6, "film_atoms_near_the_least": 4, "near_means_within_angstrom": 0.35}, "Al–Al": {"least_angstrom": 2.73, "mean_angstrom": 3.21, "film_atoms": 6, "film_atoms_near_the_least": 3, "near_means_within_angstrom": 0.35}, "Ti–O": {"least_angstrom": 2.2, "mean_angstrom": 2.31, "film_atoms": 6, "film_atoms_near_the_least": 6, "near_means_within_angstrom": 0.35}, "Ti–Al": {"least_angstrom": 2.93, "mean_angstrom": 3.01, "film_atoms": 6, "film_atoms_near_the_least": 6, "near_means_within_angstrom": 0.35}}, "in_the_top_angstrom_of_a_cell_of_the_bare_face": "2 O and 2 Al", "area_angstrom2": 81.5, "film_principal_strains": [-0.0002, -0.0185], "angle_as_laid_between_film_shortest_in_plane_bond_and_face_shortest_repeat_degrees": 90.0, "k_mesh": [5, 2, 1], "electron_barrier_with_HSE06_edges_eV": 2.36, "ceramic_HSE06_gap_on_its_mesh_eV": 6.62, "barrier_range_over_the_middle_atoms_eV": 0.29, "barrier_definition": "The bulk's HSE06 conduction edge, lined up on the electrostatic potential at the slab's middle atoms, less the slab's r²SCAN+rVV10 Fermi level. The range is the span of those atoms' line-ups. That span is between single sites of a thin, relaxed slab, and isn't the mean's error. In 173 test designs the innermost atoms alone moved the mean by at most about 0.25 eV.", "bulk_HSE06_and_r2SCAN_edges_seconds_on_16_CPUs": 48, "crystals": ["Al₂O₃ is indexed in C2/m, with a = 11.780 Å, b = 2.905 Å, c = 5.611 Å, β = 104.1°, as DFT relaxed it. It started from the Crystallography Open Database's entry 1200005, which PET-MAD relaxed first.", "TiAl is indexed in P4/mmm, with a = 2.806 Å, c = 4.057 Å, as DFT relaxed it. It started from the Materials Project's entry mp-1953, which PET-MAD relaxed first."], "structure_relaxed_by_PET_MAD": {"cell_angstrom": [[0.0, 5.611, 0.0], [-14.524, 0.0, 0.0], [0.0, 0.0, 30.038]], "elements": ["O", "O", "O", "O", "O", "O", "O", "O", "O", "O", "Al", "Al", "Al", "Al", "Al", "Al", "Al", "Al", "Al", "Al", "O", "O", "O", "O", "O", "O", "O", "O", "O", "O", "Al", "Al", "Al", "Al", "Al", "Al", "Al", "Al", "Al", "Al", "O", "O", "O", "O", "O", "O", "O", "O", "O", "O", "O", "O", "O", "O", "O", "O", "O", "O", "O", "O", "Al", "Al", "Al", "Al", "Al", "Al", "Al", "Al", "Al", "Al", "O", "O", "O", "O", "O", "O", "O", "O", "O", "O", "Al", "Al", "Al", "Al", "Al", "Al", "Al", "Al", "Al", "Al", "O", "O", "O", "O", "O", "O", "O", "O", "O", "O", "Ti", "Ti", "Ti", "Ti", "Ti", "Ti", "Al", "Al", "Al", "Al", "Al", "Al", "Ti", "Ti", "Ti", "Ti", "Ti", "Ti", "Al", "Al", "Al", "Al", "Al", "Al", "Ti", "Ti", "Ti", "Ti", "Ti", "Ti", "Al", "Al", "Al", "Al", "Al", "Al", "Ti", "Ti", "Ti", "Ti", "Ti", "Ti", "Al", "Al", "Al", "Al", "Al", "Al"], "positions_angstrom": [[-11.619, 2.686, 5.5], [-8.714, 2.686, 5.5], [-5.81, 2.686, 5.5], [-2.905, 2.686, 5.5], [0.0, 2.686, 5.5], [-11.619, 0.238, 5.529], [-8.714, 0.238, 5.529], [-5.81, 0.238, 5.529], [-2.905, 0.238, 5.529], [0.0, 0.238, 5.529], [-10.167, 1.467, 5.748], [-7.262, 1.467, 5.748], [-4.357, 1.467, 5.748], [-1.452, 1.467, 5.748], [-13.072, 1.467, 5.748], [-11.62, 4.261, 6.349], [-8.715, 4.261, 6.349], [-5.81, 4.261, 6.349], [-2.905, 4.261, 6.349], [-0.0, 4.261, 6.349], [-10.167, 4.24, 7.364], [-7.262, 4.24, 7.364], [-4.357, 4.24, 7.364], [-1.453, 4.24, 7.364], [-13.072, 4.24, 7.364], [-10.167, 1.496, 7.562], [-7.262, 1.496, 7.562], [-4.357, 1.496, 7.562], [-1.453, 1.496, 7.562], [-13.072, 1.496, 7.562], [-11.62, 1.459, 8.522], [-8.715, 1.459, 8.522], [-5.81, 1.459, 8.522], [-2.905, 1.459, 8.522], [-0.0, 1.459, 8.522], [-10.167, 4.338, 9.262], [-7.262, 4.338, 9.262], [-4.357, 4.338, 9.262], [-1.452, 4.338, 9.262], [-13.072, 4.338, 9.262], [-11.619, 5.516, 9.298], [-8.714, 5.516, 9.298], [-5.81, 5.516, 9.298], [-2.905, 5.516, 9.298], [0.0, 5.516, 9.298], [-11.619, 2.982, 9.436], [-8.714, 2.982, 9.436], [-5.81, 2.982, 9.436], [-2.905, 2.982, 9.436], [0.0, 2.982, 9.436], [-10.165, 4.164, 11.221], [-7.237, 4.168, 11.228], [-4.385, 4.167, 11.225], [-1.455, 4.162, 11.217], [-13.068, 4.16, 11.184], [-10.163, 1.645, 11.357], [-7.236, 1.635, 11.357], [-4.388, 1.637, 11.353], [-1.457, 1.644, 11.352], [-13.068, 1.635, 11.285], [-11.625, 2.816, 11.337], [-8.701, 2.812, 11.36], [-5.812, 2.826, 11.37], [-2.92, 2.812, 11.354], [0.008, 2.814, 11.335], [-10.17, 0.082, 12.147], [-7.235, 0.082, 12.162], [-4.388, 0.082, 12.154], [-1.447, 0.081, 12.142], [-13.067, 0.084, 12.077], [-11.654, 0.053, 13.112], [-8.696, 0.049, 13.105], [-5.81, 0.053, 13.239], [-2.929, 0.049, 13.094], [0.04, 0.053, 13.097], [-11.66, 2.917, 13.225], [-8.675, 2.918, 13.242], [-5.811, 2.915, 13.345], [-2.946, 2.918, 13.23], [0.047, 2.916, 13.216], [-10.174, 2.89, 14.146], [-7.281, 2.89, 14.305], [-4.337, 2.889, 14.292], [-1.444, 2.889, 14.131], [-13.072, 2.891, 14.244], [-11.606, 0.077, 14.994], [-8.793, 0.08, 14.969], [-5.816, 0.08, 15.147], [-2.818, 0.079, 14.95], [-0.026, 0.078, 14.978], [-10.18, 1.335, 14.96], [-7.347, 1.348, 15.216], [-4.262, 1.35, 15.21], [-1.436, 1.33, 14.926], [-13.08, 1.362, 15.182], [-10.178, 4.429, 14.998], [-7.352, 4.416, 15.248], [-4.257, 4.413, 15.238], [-1.436, 4.434, 14.961], [-13.078, 4.407, 15.206], [-22.722, 7.075, 17.472], [-18.12, 7.057, 17.443], [-27.671, 7.06, 17.4], [-22.717, 9.917, 17.452], [-18.126, 9.93, 17.426], [-27.67, 9.933, 17.397], [-20.398, 8.495, 17.788], [-15.604, 8.498, 17.624], [-25.213, 8.498, 17.632], [-20.399, 5.694, 17.889], [-15.603, 5.693, 17.622], [-25.162, 5.694, 17.647], [-19.529, 7.102, 19.991], [-14.699, 7.096, 19.905], [-24.384, 7.098, 19.915], [-19.528, 9.897, 19.989], [-14.698, 9.903, 19.904], [-24.384, 9.901, 19.911], [-21.988, 8.502, 19.884], [-17.131, 8.5, 19.837], [-26.812, 8.501, 19.827], [-22.003, 5.694, 19.917], [-17.134, 5.693, 19.851], [-26.809, 5.695, 19.837], [-21.159, 7.1, 22.23], [-16.318, 7.1, 22.23], [-26.0, 7.1, 22.23], [-21.159, 9.905, 22.23], [-16.318, 9.905, 22.23], [-26.0, 9.905, 22.23], [-23.58, 8.502, 22.23], [-18.738, 8.502, 22.23], [-28.421, 8.502, 22.23], [-23.58, 5.697, 22.23], [-18.738, 5.697, 22.23], [-28.421, 5.697, 22.23], [-22.726, 7.1, 24.538], [-17.884, 7.1, 24.538], [-27.567, 7.1, 24.538], [-22.726, 9.905, 24.538], [-17.884, 9.905, 24.538], [-27.567, 9.905, 24.538], [-20.305, 8.502, 24.538], [-15.464, 8.502, 24.538], [-25.146, 8.502, 24.538], [-20.305, 5.697, 24.538], [-15.464, 5.697, 24.538], [-25.146, 5.697, 24.538]]}, "structure_relaxed_by_DFT": {"cell_angstrom": [[0.0, 5.611, 0.0], [-14.524, 0.0, 0.0], [0.0, 0.0, 30.038]], "elements": ["O", "O", "O", "O", "O", "O", "O", "O", "O", "O", "Al", "Al", "Al", "Al", "Al", "Al", "Al", "Al", "Al", "Al", "O", "O", "O", "O", "O", "O", "O", "O", "O", "O", "Al", "Al", "Al", "Al", "Al", "Al", "Al", "Al", "Al", "Al", "O", "O", "O", "O", "O", "O", "O", "O", "O", "O", "O", "O", "O", "O", "O", "O", "O", "O", "O", "O", "Al", "Al", "Al", "Al", "Al", "Al", "Al", "Al", "Al", "Al", "O", "O", "O", "O", "O", "O", "O", "O", "O", "O", "Al", "Al", "Al", "Al", "Al", "Al", "Al", "Al", "Al", "Al", "O", "O", "O", "O", "O", "O", "O", "O", "O", "O", "Ti", "Ti", "Ti", "Ti", "Ti", "Ti", "Al", "Al", "Al", "Al", "Al", "Al", "Ti", "Ti", "Ti", "Ti", "Ti", "Ti", "Al", "Al", "Al", "Al", "Al", "Al", "Ti", "Ti", "Ti", "Ti", "Ti", "Ti", "Al", "Al", "Al", "Al", "Al", "Al", "Ti", "Ti", "Ti", "Ti", "Ti", "Ti", "Al", "Al", "Al", "Al", "Al", "Al"], "positions_angstrom": [[-11.619, 2.686, 5.5], [-8.714, 2.686, 5.5], [-5.81, 2.686, 5.5], [-2.905, 2.686, 5.5], [0.0, 2.686, 5.5], [-11.619, 0.238, 5.529], [-8.714, 0.238, 5.529], [-5.81, 0.238, 5.529], [-2.905, 0.238, 5.529], [0.0, 0.238, 5.529], [-10.167, 1.467, 5.748], [-7.262, 1.467, 5.748], [-4.357, 1.467, 5.748], [-1.452, 1.467, 5.748], [-13.072, 1.467, 5.748], [-11.62, 4.261, 6.349], [-8.715, 4.261, 6.349], [-5.81, 4.261, 6.349], [-2.905, 4.261, 6.349], [-0.0, 4.261, 6.349], [-10.167, 4.24, 7.364], [-7.262, 4.24, 7.364], [-4.357, 4.24, 7.364], [-1.453, 4.24, 7.364], [-13.072, 4.24, 7.364], [-10.167, 1.496, 7.562], [-7.262, 1.496, 7.562], [-4.357, 1.496, 7.562], [-1.453, 1.496, 7.562], [-13.072, 1.496, 7.562], [-11.62, 1.459, 8.522], [-8.715, 1.459, 8.522], [-5.81, 1.459, 8.522], [-2.905, 1.459, 8.522], [-0.0, 1.459, 8.522], [-10.167, 4.338, 9.262], [-7.262, 4.338, 9.262], [-4.357, 4.338, 9.262], [-1.452, 4.338, 9.262], [-13.072, 4.338, 9.262], [-11.619, 5.516, 9.298], [-8.714, 5.516, 9.298], [-5.81, 5.516, 9.298], [-2.905, 5.516, 9.298], [0.0, 5.516, 9.298], [-11.619, 2.982, 9.436], [-8.714, 2.982, 9.436], [-5.81, 2.982, 9.436], [-2.905, 2.982, 9.436], [0.0, 2.982, 9.436], [-10.164, 4.164, 11.2], [-7.237, 4.168, 11.212], [-4.382, 4.168, 11.21], [-1.455, 4.163, 11.2], [-13.067, 4.158, 11.169], [-10.162, 1.639, 11.323], [-7.235, 1.634, 11.336], [-4.383, 1.634, 11.332], [-1.456, 1.639, 11.324], [-13.066, 1.631, 11.258], [-11.624, 2.81, 11.348], [-8.702, 2.808, 11.368], [-5.808, 2.823, 11.39], [-2.916, 2.808, 11.367], [0.009, 2.808, 11.347], [-10.169, 0.084, 12.13], [-7.232, 0.084, 12.155], [-4.386, 0.084, 12.151], [-1.447, 0.083, 12.132], [-13.065, 0.085, 12.066], [-11.65, 0.054, 13.084], [-8.697, 0.05, 13.08], [-5.807, 0.053, 13.217], [-2.925, 0.05, 13.079], [0.041, 0.054, 13.07], [-11.654, 2.912, 13.208], [-8.683, 2.916, 13.22], [-5.805, 2.913, 13.329], [-2.938, 2.916, 13.219], [0.047, 2.912, 13.199], [-10.174, 2.892, 14.148], [-7.286, 2.892, 14.283], [-4.328, 2.891, 14.288], [-1.438, 2.892, 14.133], [-13.069, 2.892, 14.232], [-11.597, 0.079, 14.943], [-8.786, 0.081, 14.913], [-5.814, 0.084, 15.124], [-2.814, 0.082, 14.912], [-0.016, 0.079, 14.926], [-10.182, 1.327, 14.933], [-7.356, 1.342, 15.167], [-4.26, 1.342, 15.183], [-1.422, 1.324, 14.902], [-13.076, 1.346, 15.14], [-10.182, 4.442, 14.968], [-7.36, 4.428, 15.198], [-4.254, 4.426, 15.214], [-1.422, 4.446, 14.936], [-13.076, 4.426, 15.16], [-22.701, 7.084, 17.443], [-18.103, 7.083, 17.438], [-27.664, 7.058, 17.356], [-22.697, 9.91, 17.421], [-18.109, 9.908, 17.412], [-27.663, 9.938, 17.354], [-20.389, 8.494, 17.774], [-15.604, 8.497, 17.639], [-25.204, 8.496, 17.639], [-20.382, 5.693, 17.854], [-15.605, 5.694, 17.587], [-25.158, 5.694, 17.615], [-19.553, 7.101, 19.974], [-14.724, 7.094, 19.893], [-24.393, 7.097, 19.901], [-19.551, 9.894, 19.97], [-14.723, 9.901, 19.892], [-24.394, 9.898, 19.894], [-21.985, 8.499, 19.867], [-17.14, 8.498, 19.832], [-26.817, 8.498, 19.808], [-21.993, 5.69, 19.886], [-17.141, 5.691, 19.833], [-26.811, 5.692, 19.813], [-21.18, 7.095, 22.204], [-16.339, 7.095, 22.204], [-26.021, 7.095, 22.204], [-21.18, 9.9, 22.204], [-16.339, 9.9, 22.204], [-26.021, 9.9, 22.204], [-23.6, 8.498, 22.204], [-18.759, 8.498, 22.204], [-28.442, 8.498, 22.204], [-23.6, 5.692, 22.204], [-18.759, 5.692, 22.204], [-28.442, 5.692, 22.204], [-22.747, 7.095, 24.511], [-17.905, 7.095, 24.511], [-27.588, 7.095, 24.511], [-22.747, 9.9, 24.511], [-17.905, 9.9, 24.511], [-27.588, 9.9, 24.511], [-20.326, 8.498, 24.511], [-15.485, 8.498, 24.511], [-25.167, 8.498, 24.511], [-20.326, 5.692, 24.511], [-15.485, 5.692, 24.511], [-25.167, 5.692, 24.511]]}, "run_times": ["search of a film's placings with PET-MAD (148 atoms): 125 s on 16 vCPUs (AMD EPYC).", "r²SCAN+rVV10 relaxation of a slab, 5 runs (48 to 148 atoms): 30 to 639 s each on 16 vCPUs (AMD EPYC, Intel Xeon).", "r²SCAN+rVV10 levels of a slab (148 atoms): 56 s on 16 vCPUs (AMD EPYC)."]}